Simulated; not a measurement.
{"property": "migration barrier, by several methods", "host": "SiO2", "host_structure": "α-quartz", "defect": "interstitial F", "charge": -1, "unpaired_electrons": 0, "definition": "The highest point of the lowest path that was found on which the guest can travel without end in at least one direction, counted from the defect's lowest form (a form is a relaxed local minimum), at a fixed charge and spin. As for diffusion in equilibrium, the path needn't pass through that form, though a guest that starts there has to get out of it first. The guest may take a host atom's site while that atom stays beside it (within 3.3 Å for the lowest form, unless the path has a lower one, and about 4.7 Å on the way, or 0.3 Å more in the larger cell). It leaves out the energy to form the defect, and any trapping at others. That path is r²SCAN's, for travel along [0 0 1]. A rough first look in r²SCAN tried the charges +1 and −1. This one was taken as the lowest of those over part of the gap. It needn't be the stable one at a given Fermi level.", "in_every_method": "The structures are r²SCAN's, in fixed supercells on the host's r²SCAN lattice, and the other methods' values are at those. A method shares the doubts of those that it builds on. There is no zero-point, thermal or spin–orbit term, and the two functionals have no added dispersion term. The values are for supercells with no spin polarisation, and a state with opposite moments on two parts of the defect can be lower. A charged cell has a uniform background, and no correction, which would nearly cancel in a barrier.", "check_against_measurements": "The only measured barriers of interstitials in oxides were of H, Li and He in TiO₂, SnO₂ and In₂O₃. The methods agreed far better with each other than with those. The search can miss a lower form or path, which no later method would mend, and a measured barrier can include trapping or be along a harder direction.", "methods": [{"method": "r²SCAN", "program": "dft", "how": "Plane-wave PAW DFT, on the host's r²SCAN lattice, with the supercell fixed and all atoms free. Forms were relaxed from many starts and joined by climbing-image elastic bands, in r²SCAN at 420 eV, in 72 sites with one mean-value k-point. The search then went on from its low forms and hops in 243 sites with the Γ point. In all it took 120 relaxations and 85 bands in r²SCAN. r²SCAN's barrier is from single points on the deciding structures, at 520 eV with one mean-value k-point. Those runs were made earlier, and aren't among the times below.", "known_error": "It missed 5 measured barriers in oxides by 0.42 eV on average (at worst 1.16 too low).", "barrier_eV": 0.28}, {"method": "HSE06", "program": "dft", "how": "r²SCAN's value, plus the change from r²SCAN to HSE06 in self-consistent single points, in 72 sites at 520 eV with one mean-value k-point.", "known_error": "It missed 5 measured barriers in oxides by 0.44 eV on average (at worst 1.17 too low).", "barrier_eV": 0.26}, {"method": "RPA+ on r²SCAN's orbitals", "program": "dft", "how": "r²SCAN's value, plus the change from r²SCAN to exact exchange with random-phase correlation and a local short-range correction, evaluated once on r²SCAN's orbitals. That is for the whole cell of 72 sites at 500 eV, without the cores' correlation, at the one k-point (½, ½, 0).", "known_error": "It missed 5 measured barriers in oxides by 0.47 eV on average (at worst 1.16 too low). Another k-point moved its change by up to 0.24 eV in a test with a small gap, and by 0.03 or less in four others.", "barrier_eV": 0.27, "each_run_with_its_scf": ["7.1 minutes on 32 vCPUs, with 14 GiB", "6.5 minutes on 32 vCPUs, with 14 GiB"]}, {"method": "RPA+ on HSE06's orbitals", "program": "dft", "how": "HSE06's value, plus the change from HSE06 to exact exchange with random-phase correlation and a local short-range correction, evaluated once on HSE06's orbitals. That is for the whole cell of 72 sites at 500 eV, without the cores' correlation, at the one k-point (½, ½, 0).", "known_error": "It missed 5 measured barriers in oxides by 0.47 eV on average (at worst 1.16 too low). Other k-points moved its change by up to 0.05 eV in five hops in Si and Ge.", "barrier_eV": 0.28, "each_run_with_its_scf": ["7.6 minutes on 32 vCPUs, with 17 GiB", "9.3 minutes on 32 vCPUs, with 17 GiB"]}, {"method": "CCSD(T) embedded in RPA+", "program": "dft", "how": "The value in RPA+ on HSE06's orbitals, plus the change when coupled cluster with singles, doubles and perturbative triples replaces it for 32 electrons on and around 1 F, 1 Si and 3 O, in the same cell and at the same k-point. It keeps about 8 to 11 virtual natural orbitals for each occupied one, with an MP2 correction for more. The rest of the crystal stays in RPA+.", "known_error": "It missed 5 measured barriers in oxides by 0.46 eV on average (at worst 1.13 too low). A larger region or more virtual orbitals moved it by up to 0.03 eV in five simple closed-shell hops.", "barrier_eV": 0.28, "each_run_with_its_scf_and_rpa": ["15.6 minutes on 32 vCPUs, with 18 GiB", "18.8 minutes on 32 vCPUs, with 18 GiB"]}], "warnings_in_those_runs": {"correlation_precision": "With these settings, the correlated method runs partly below double precision."}, "structures": {"about": "r²SCAN's places in the smaller cell, in Å, of the atoms near the change, at the minimum and then at the saddle, where like atoms are paired by nearness. The saddle needn't lie beside the minimum, so the arrows needn't show a single hop, and an atom's periodic image may be nearer to the guest than the place that is shown. A star marks CCSD(T)'s region.", "unit_cell_ang": [[4.921, 0.0, 0.0], [-2.46, 4.262, 0.0], [0.0, 0.0, 5.416]], "supercell_ang": [[9.842, 0.0, 0.0], [-4.921, 8.523, 0.0], [0.0, 0.0, 10.833]], "atoms": ["F* 0.00 0.00 0.00 → 0.86 -0.94 0.76", "Si* 1.48 0.58 0.65 → 1.70 0.50 0.76", "O* 0.81 0.26 2.16 → 0.94 0.74 2.29", "O* 2.22 -0.37 -0.47 → 2.29 -0.04 -0.76", "O* 1.22 2.10 0.05 → 1.14 1.94 0.14", "O -0.72 1.67 -1.88 → -0.65 1.55 -1.74", "O -1.82 0.96 1.69 → -1.62 0.87 1.45", "O -1.28 -2.36 0.11 → -1.30 -2.42 0.11", "O 0.76 -3.40 1.38 → 0.67 -3.56 1.42", "O -1.25 -0.95 -2.20 → -1.17 -1.01 -2.15", "Si -0.69 0.38 2.69 → -0.59 0.52 2.67", "Si 2.96 -1.63 -1.04 → 2.86 -1.47 -1.14", "Si -2.14 -1.57 -1.00 → -2.14 -1.65 -1.02", "Si 0.26 2.69 -1.09 → 0.32 2.63 -1.03", "O 2.99 0.98 1.40 → 3.23 0.73 1.38", "Si -0.69 0.40 -2.86 → -0.67 0.37 -2.84", "O -3.01 -0.44 -0.28 → -3.02 -0.50 -0.34", "O -1.19 -1.08 3.21 → -0.98 -0.97 3.22", "O 1.96 -2.76 -1.63 → 1.78 -2.56 -1.69", "O 3.85 -2.25 0.15 → 3.68 -2.19 0.07", "Si -0.70 -3.70 0.75 → -0.78 -3.79 0.76"]}, "run_times": ["r²SCAN single point, in the DFT code, 2 runs (73 atoms): 6 to 8 s each on 16 vCPUs (Intel Xeon).", "HSE06 single point, in the DFT code, 2 runs (73 atoms): 24 to 26 s each on 16 vCPUs (AMD EPYC).", "RPA+ single point on r²SCAN's orbitals, in the DFT code, 2 runs (73 atoms): 390 to 428 s each on 32 vCPUs (AMD EPYC).", "RPA+ single point on HSE06's orbitals, in the DFT code, 2 runs (73 atoms): 455 to 560 s each on 32 vCPUs (AMD EPYC).", "CCSD(T) within RPA+ single point on HSE06's orbitals, in the DFT code, 2 runs (73 atoms): 939 to 1,130 s each on 32 vCPUs (AMD EPYC)."]}